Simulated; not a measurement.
{"formula": "CsSnSe3", "space_group": "P-1", "property": "doping limits", "method": {"name": "r²SCAN+rVV10 supercells of the charged native defects, at one k-point, corrected for their size, and set against HSE06's band edges", "program": "VASP 6.6.1, with our DFT code for the band edges and the permittivity, and pydefect 0.10.1 for the correction", "known_error": "Where two crystals' limits differed by 0.75 eV or more, the one with the lower value had reached the higher measured carrier density in 26 of 26 p-type pairs, mostly against three oxides, and 36 of 47 n-type ones, and in wide gaps the limits can be too hopeful by 0.7 eV or more."}, "notes": ["The limits are from vacancies of Cs, Sn and Se; the vacancy of a whole Se₂ group; interstitial Cs, Sn and Se; the antisites Cs on Sn, Cs on Se, Sn on Cs, Sn on Se, Se on Cs and Se on Sn. Net charges are in brackets, with any spin. The elements' usual charges are no guide here, so each is taken with its electrons paired at growing charges of both signs, up to one that is too great for it, and beyond 4 only as far as its ions' full charges lead. One that involves only Cs keeps its usual charge, though. Unpaired electrons are tried where one of those states has a level for them. A listed state needn't be the defect's stable one anywhere in the gap, and at a high charge may include carriers that the host traps beside it. A defect that rebuilds its bonds in a way that wasn't calculated may cost less, which would make a limit too hopeful. No group was calculated as an interstitial. The supercell has 50 atoms, and its images lie 12.0 Å apart. There, at one mean-value k-point, away from Γ, VASP relaxed 177 defect structures with PBEsol, and then, with r²SCAN+rVV10, each defect's best at each charge that it held. A relaxation stops, often at its first step in the second functional, once it is predicted to gain under 4 meV more in the first or 8 meV in the second, and that gain is counted. One that runs out of steps may have up to 50 meV left. The size correction (after Kumagai and Oba) uses a static permittivity of 6.0 to 12.9 by axis.", "A limit is the Fermi level at which the first of these native defects costs nothing, and says nothing of whether a dopant dissolves or is shallow.", "The remaining notes are on the crystal's structure and ground state.", "The gap in r²SCAN+rVV10 is typically 20 to 30% too narrow, by our tests."], "structure": {"cell": {"a": 7.13, "b": 7.112, "c": 8.08, "alpha": 93.55, "beta": 115.83, "gamma": 109.27}, "sites": [["Cs", "2i", 0.231, 0.1892, 0.3693], ["Sn", "2i", 0.2236, 0.5143, 0.9271], ["Se", "2i", 0.1851, 0.6228, 0.6148], ["Se", "2i", 0.228, 0.6986, 0.2115], ["Se", "2i", 0.3358, 0.2091, 0.9476]], "relaxed_in": "r²SCAN+rVV10", "starting_structure": "a calculated one from the Materials Project"}, "values": {"host_band_gap_eV": 1.89, "p_type_limit_above_valence_band_eV": null, "n_type_limit_below_conduction_band_eV": -0.15, "growth_for_these_limits": "the best for each doping"}, "ground_state": {"method": "r²SCAN+rVV10", "program": "our DFT code", "energy_above_hull_meV_per_atom": 0, "magnetic_order": "none"}, "notes_on_the_results": {"notes": ["Aligned by the mean electrostatic potential, HSE06's valence-band top lies 0.33 eV below r²SCAN+rVV10's, and its conduction-band bottom 0.23 eV above r²SCAN+rVV10's, whose gap is 1.33 eV with the supercell's settings. These values leave out spin–orbit coupling, which hardly changes the ground state's gap. The chemical potentials are bounded by the crystal's competing phases, calculated in our DFT code with r²SCAN+rVV10 at 0 K. Any lower form of its own formula is ignored.", "p-type limit: not settled, since the whole cell rearranged around the Se vacancy (4+), interstitial Sn (4+), one form of interstitial Se (4+), one form of Cs on Sn (3+), Cs on Sn (4+), Sn on Se (6+), Se on Cs (3+) and Se on Sn (4+), which might pin first. The structures that did settle put it at 0.14 eV or more, counted from the valence-band top into the gap. With the Fermi level at that value, the Se vacancy (2+) costs nothing. This is with chemical potentials, counted from the elements at 0 K, of −2.77 eV for Cs, −1.33 eV for Sn and 0.00 eV for Se, in equilibrium with elemental Se and solid SnSe₂ from the Materials Project.", "In that growth, with the Fermi level at the valence-band top, the formation energies, in the order in which the donors would pin it, are −0.27 eV for the Se vacancy (2+), −0.19 eV for interstitial Se (2+), −0.04 eV for Se on Sn (2+), 0.02 eV for the Se₂ vacancy (2+), 0.19 eV for interstitial Sn (3+, spin 1/2), 0.32 eV for Sn on Se (4+), 0.42 eV for the Sn vacancy (4+), 0.36 eV for Cs on Se (3+), 0.38 eV for interstitial Se (3+, spin 1/2), 0.44 eV for Sn on Se (3+, spin 1/2), 0.31 eV for interstitial Sn (2+), 0.21 eV for interstitial Se (+, spin 1/2), 0.45 eV for Se on Cs (2+, spin 1/2), 0.98 eV for interstitial Se (4+), 0.80 eV for Cs on Sn (3+), 0.57 eV for Sn on Cs (2+, spin 1/2), 0.66 eV for Sn on Se (2+), 1.18 eV for the Sn vacancy (3+, spin 1/2), 0.88 eV for interstitial Cs (2+, spin 1/2), 0.46 eV for Se on Cs (+), 0.93 eV for Cs on Se (2+, spin 1/2), 1.05 eV for the Sn vacancy (2+), 0.65 eV for Sn on Cs (+), 0.91 eV for interstitial Cs (+), 1.06 eV for Cs on Se (+), 1.37 eV for Cs on Sn (+) and 1.66 eV for the Sn vacancy (+, spin 1/2). Where a defect costs more at a greater charge, by these energies it never takes that charge with the Fermi level in the gap. For a lower form of interstitial Cs (+) and Cs on Sn (2+) there is only a rough estimate from PBEsol, by which each would pin the Fermi level later. Around the Se vacancy (2+), one Se atom nearby moves 1.0 Å away from the site, and then has 1 Se at 2.34 Å and 1 Sn at 2.58 Å, while one other Se atom moves 0.7 Å towards the site.", "n-type limit: −0.15 eV, counted from the conduction-band bottom into the gap, and so inside the band. Only with the Fermi level there would the Cs vacancy (−) cost nothing. By HSE06's edges that is too near the edge to tell whether n-type doping is hindered. This is in the growth that favours n-type doping most, with chemical potentials, counted from the elements at 0 K, of −2.57 eV for Cs, −1.36 eV for Sn and −0.06 eV for Se, in equilibrium with solid Cs₂SnSe₃ from the Materials Project and solid Cs₄Sn₂Se₇ (structure by analogy).", "In that growth, with the Fermi level at the conduction-band bottom, the formation energies, in the order in which the acceptors would pin it, are 0.15 eV for the Cs vacancy (−), 0.42 eV for the Se vacancy (2−), 0.54 eV for Se on Sn (2−), 0.57 eV for the Sn vacancy (2−), 1.55 eV for the Sn vacancy (4−), 1.37 eV for the Sn vacancy (3−, spin 1/2), 1.09 eV for the Se₂ vacancy (2−), 0.63 eV for the Se vacancy (−, spin 1/2), 0.79 eV for Se on Sn (−, spin 1/2), 0.89 eV for the Sn vacancy (−, spin 1/2), 1.19 eV for Se on Cs (−), 2.56 eV for Sn on Se (2−), 2.70 eV for interstitial Sn (2−), 1.45 eV for Cs on Se (−), 1.53 eV for the Se₂ vacancy (−, spin 1/2), 2.36 eV for Sn on Se (−, spin 1/2) and 2.53 eV for interstitial Sn (−, spin 1/2). Where a defect costs more at a greater charge, by these energies it never takes that charge with the Fermi level in the gap. For Cs on Sn (−) and Cs on Sn (3−) there is only a rough estimate from PBEsol, by which each would pin the Fermi level later. Around the Cs vacancy (−), its 9 nearest Se (at first 3.63 to 4.38 Å away) move about 0.05 Å outwards, its 2 nearest Sn (at first 4.37 Å away) move about 0.05 Å inwards, and its nearest Cs (at first 4.39 Å away) moves about 0.2 Å inwards.", "The Se₂ vacancy (4+), the Se₂ vacancy (3+) and Sn on Cs (3+) are left out, since each doesn't hold that charge here, and takes electrons from the valence band or from distant atoms. The Se vacancy (4−), the Se vacancy (3−), the Se₂ vacancy (4−), the Se₂ vacancy (3−), interstitial Sn (4−), interstitial Sn (3−), interstitial Se (2−), interstitial Se (−), Cs on Se (3−), Cs on Se (2−), Sn on Cs (−), Sn on Se (4−), Sn on Se (3−), Se on Cs (3−), Se on Cs (2−), Se on Sn (4−) and Se on Sn (3−) are left out, since each doesn't hold that charge here, and gives electrons to the conduction band or to distant atoms. Whether a defect holds a charge was tested only in PBEsol or r²SCAN, so a state that is left out might be held with the Fermi level between r²SCAN's band edge and HSE06's. The n-type limit lies beyond r²SCAN's own band edge, so such a state could pin the Fermi level sooner. A hole or an electron in a wide orbital that is made of a band's own states is taken to move with that band's edge from r²SCAN to HSE06. The formation energies above include that change, which is 0.33 eV for interstitial Se (3+, spin 1/2), 0.47 eV for interstitial Sn (2−), 0.23 eV for interstitial Sn (−, spin 1/2), 0.47 eV for Sn on Se (2−) and 0.23 eV for Sn on Se (−, spin 1/2)."]}, "run_times": {"this_property": ["Our DFT code, r²SCAN single point, 2 runs (10 atoms): 12 s (36 k-points) and 38 s (144 k-points) on 4 vCPUs (Intel Xeon 6975P-C).", "Our DFT code, r²SCAN single point with band energies, 4 runs (10 atoms): from 12 s (36 k-points, bands at 15 k-points) to 54 s (36 k-points, bands at 146 k-points) on 4 vCPUs (Intel Xeon), summing to 2.1 min.", "Our DFT code, HSE06 single point with band energies (10 atoms, 48 k-points, bands at 1 k-point): 1.9 min on 32 vCPUs (AMD EPYC).", "Our DFT code, r²SCAN DFPT Γ-point phonons, permittivity and Born charges with their ground state (10 atoms, 48 k-points, further k-points of its own for the field's response): 4.0 min on 4 vCPUs (AMD EPYC 9R45).", "pydefect, finite-size charge corrections, 223 runs: 2 to 4 s each on 4 vCPUs, summing to 8.0 min.", "Its runs, timed or not, include those on the perfect crystal, and any on an element, but not those behind its hull of competing phases."]}}